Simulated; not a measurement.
{"formula": "Eu3Al2P4", "space_group": "C2/c", "property": "Bader charges", "method": {"name": "r²SCAN, with Bader's analysis of the density", "program": "our DFT code", "known_error": "In our tests on over 100 crystals, our DFT code's and VASP's mean charges of an element differed by 0.01 e in the median, and by about 0.3 e at most, in perchlorates, where our DFT code's match a calculation with all the electrons."}, "notes": ["Sites are numbered by element in the order of the structure's list, and are given only where an element's atoms differ by 0.05 e or more.", "A Bader charge is not an oxidation state: in a salt it's usually smaller, and in an alloy it also counts how the atoms share the space.", "Our own script averages the atoms' charges, and gives any maximum of the density on a bond between two like atoms of a non-metal or metalloid to those atoms.", "Electrons between the atoms, as in an electride, count as an atom's unless the density has a maximum there.", "The remaining notes are on the crystal's structure and ground state.", "r²SCAN can make the volume of a compound of divalent Eu 5% too small.", "r²SCAN can choose the wrong magnetic order in a metal."], "caution": "The crystal's structure or ground state is in some doubt; see the notes after the results.", "structure": {"cell": {"a": 12.925, "b": 10.024, "c": 6.542, "beta": 90.12}, "sites": [["Eu", "4e", 0, 0.098, 0.25], ["Eu", "8f", 0.1204, 0.3708, 0.5351], ["Al", "8f", 0.2047, 0.1242, 0.9149], ["P", "8f", 0.1156, 0.3249, 0.025], ["P", "8f", 0.1584, 0.0827, 0.5698]], "relaxed_in": "r²SCAN", "starting_structure": "a calculated one from the Materials Project"}, "values": {"mean_charges_e": {"Eu": 1.39, "Al": 2.12, "P": -2.1}, "charges_of_unlike_sites_e": {"P1": -2.13, "P2": -2.08}, "mean_basin_volumes_Å3": {"Eu": 20.9, "Al": 6.5, "P": 34.1}}, "ground_state": {"method": "r²SCAN", "program": "our DFT code", "energy_above_hull_meV_per_atom": 0, "magnetic_order": "ferromagnetic"}, "notes_on_the_results": {"notes": ["The remaining notes are on the crystal's structure and ground state.", "r²SCAN puts europium's filled 4f states too high, which often closes a gap, and then makes its magnetic order unreliable. In that functional the crystal's electrons nearly fill whole bands, so the real one may well be a semiconductor."]}, "run_times": {"this_property": ["Our DFT code, r²SCAN single point with Bader charges (18 atoms, 216 k-points, spin-polarised): 99 s on 16 vCPUs (AMD EPYC)."]}}